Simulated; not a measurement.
{"formula": "C5H8BrIN2OS", "space_group": "P-1", "property": "orbital make-up of the electronic states", "method": {"name": "r²SCAN+rVV10, with Löwdin's projections of the states", "program": "our DFT code", "known_error": "In our tests on 61 crystals, our DFT code and VASP agreed within 0.05 eV on a centre and 1 point on a share nine times in ten, but another choice of orbitals often changes a share by 10 to 60% of itself, and typically moves a centre by 0.1 eV, or by 0.3 for an early metal's d and 0.7 for a metal's p."}, "notes": ["Our DFT code projects the states on free atoms' orbitals, made orthogonal by Löwdin's method, and our own script averages over energy, so counts and shares are approximate.", "A shell's centre is the mean energy of the middle 80% of its filled states, over all its element's atoms, and its marks are the means around their 10% and 90% points. Its count includes its share of the bonds, so a formally empty shell has one too.", "Energies are from the valence-band top, and states are counted down to −12 eV. A shell may have gaps between its marks, so its centre is a mean and needn't be a level. Weight in a distant band can pull a mark far out, and the centre too.", "The shares of the highest filled and the lowest empty state are means over any states that are degenerate with them. Those within 0.3 eV can differ, since a flatter band nearby can outweigh that state.", "The rest of the states lies in shells that aren't named, such as most elements' outer s, or in no orbital, as between the atoms.", "These states are calculated without spin–orbit coupling, which would split Br 4p and I 5p.", "The remaining notes are on the crystal's structure and ground state.", "In a crystal of molecules, the gap in r²SCAN+rVV10 was typically 35 to 45% narrower than by G₀W₀ in our tests."], "caution": "Some of these results are doubtful; see the notes after them.", "structure": {"cell": {"a": 7.684, "b": 8.584, "c": 9.356, "alpha": 61.73, "beta": 89.25, "gamma": 66.43}, "sites": [["C", "2i", 0.0584, 0.4547, 0.3038], ["C", "2i", 0.0754, 0.2108, 0.9614], ["C", "2i", 0.1028, 0.62, 0.1774], ["C", "2i", 0.2675, 0.5478, 0.0981], ["C", "2i", 0.357, 0.6846, 0.2199], ["H", "2i", 0.0094, 0.395, 0.2412], ["H", "2i", 0.0587, 0.4856, 0.6422], ["H", "2i", 0.0377, 0.0982, 0.0535], ["H", "2i", 0.1287, 0.2697, 0.022], ["H", "2i", 0.1129, 0.7678, 0.3136], ["H", "2i", 0.1897, 0.1452, 0.9086], ["H", "2i", 0.186, 0.3358, 0.4026], ["H", "2i", 0.468, 0.4249, 0.9208], ["O", "2i", 0.2731, 0.467, 0.0196], ["N", "2i", 0.1879, 0.6934, 0.257], ["N", "2i", 0.4076, 0.5965, 0.1268], ["S", "2i", 0.5009, 0.767, 0.2676], ["I", "2i", 0.3454, 0.8706, 0.474], ["Br", "2i", 0.2234, 0.9694, 0.7108]], "relaxed_in": "r²SCAN+rVV10", "starting_structure": "a measured one from the Crystallography Open Database"}, "values": {"filled_shells": {"C 2p": {"electrons_per_atom": 2.5, "centre_eV": -5.29, "lower_mark_eV": -8.9, "upper_mark_eV": -3.1}, "H 1s": {"electrons_per_atom": 0.6, "centre_eV": -5.28, "lower_mark_eV": -9.6, "upper_mark_eV": -3.4}, "O 2p": {"electrons_per_atom": 4.6, "centre_eV": -4.07, "lower_mark_eV": -7.3, "upper_mark_eV": -1.5}, "N 2p": {"electrons_per_atom": 3.5, "centre_eV": -6.21, "lower_mark_eV": -10.8, "upper_mark_eV": -1.6}, "S 3p": {"electrons_per_atom": 4.0, "centre_eV": -2.68, "lower_mark_eV": -6.0, "upper_mark_eV": -0.7}, "I 5p": {"electrons_per_atom": 4.8, "centre_eV": -1.53, "lower_mark_eV": -4.2, "upper_mark_eV": -0.2}, "Br 4p": {"electrons_per_atom": 5.5, "centre_eV": -1.12, "lower_mark_eV": -3.0, "upper_mark_eV": -0.2}}, "shares_within_0.3_eV_of_the_valence_band_top_percent": {"I 5p": 45, "Br 4p": 38, "S 3p": 10, "N 2p": 3, "C 2p": 2, "the rest": 1}, "shares_within_0.3_eV_of_the_conduction_band_bottom_percent": {"I 5p": 46, "S 3p": 21, "Br 4p": 17, "C 2p": 5, "N 2p": 2, "O 2p": 1, "H 1s": 1, "the rest": 7}, "shares_of_the_highest_filled_state_percent": {"Br 4p": 43, "I 5p": 42, "S 3p": 9, "N 2p": 3, "C 2p": 1, "O 2p": 1, "the rest": 1}, "shares_of_the_lowest_empty_state_percent": {"I 5p": 41, "S 3p": 21, "Br 4p": 15, "C 2p": 10, "N 2p": 3, "O 2p": 2, "H 1s": 1, "the rest": 8}}, "ground_state": {"method": "r²SCAN+rVV10", "program": "our DFT code", "energy_above_hull_meV_per_atom": 192, "magnetic_order": "none"}, "notes_on_the_results": {"notes": ["What a shell has below the lowest energy that is counted, as in the 2s bands of N, O and F, is left out, so its count can be short. That limit may run through a band here, so the marks and centres of N 2p may depend on it."]}, "run_times": {"this_property": ["Our DFT code, r²SCAN+rVV10 single point with density of states (38 atoms, 48 k-points, 448-point k-mesh for the density of states): 2.4 min on 16 vCPUs (Intel Xeon)."]}}